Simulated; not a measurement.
{"material": "amorphous Sn₀.₈Al₀.₂O₁.₉ on Si₃Ge", "family": "amorphous insulators on silicon, germanium and other cubic channels", "design": {"channel": "Si3Ge", "host": "Sn", "guest": "Al", "share": 0.2, "nitrogen": 0}, "what": "one periodic stack of amorphous Sn₀.₈Al₀.₂O₁.₉ and Si₃Ge(001), with two interfaces", "formula": "Al8Sn32Ge24O92Si64", "method": "A stack is periodic, with two abrupt interfaces on Si₃Ge(001), and has no native oxide, interlayer, hydrogen or fixed charge. The insulator has just enough extra anions to take the electrons of the faces' cut bonds. The channel is an unstrained, ordered cell of eight atoms, and not a random alloy. The insulator was melted and quenched between the faces by the learned potential PET-MAD, with every mass set to 25 u, under restraints that keep the channel whole, its back bonds free of anions, the anions apart and the film unpolarised. Then r²SCAN relaxed it for up to about eight steps at one k-point, with the channel's inner planes held, and lined up the two sides by the potentials at their atoms. The insulator's edges are medians over 6 cells of the glass alone, which PET-MAD quenched and r²SCAN relaxed. They are from PBE0 with 1/ε∞ of exact exchange, in one snapshot of PET-MAD's zero-point and 300 K vibrations. The channel's edges are HSE06's at r²SCAN's lattice, with the valence edge raised as spin–orbit coupling raises r²SCAN's. The code is our DFT code, but for the channel's lattice and spin–orbit shift and the glass's ε∞, which are VASP's.", "check_against_measurements": {"summary": "This method failed its check, against internal photoemission from one group on 12 channels and photoemission from seven groups on silicon. Between channels, a change in the insulator's conduction edge over the channel's valence edge was 0.68 eV off (root mean square), where 0.5 was allowed and predicting no change gives 0.70. A change of insulator was 0.69 eV off for electrons, against 0.64, and 0.87 for holes, against 0.92. Without silica, both were about twice as far off as predicting no change. Against internal photoemission, the conduction edges of insulators other than silica lay 0.5 eV too low on silicon, on average, and 0.5 eV too high on germanium. Barriers for holes were 0.7 eV too high on average, and Al₂O₃'s and HfO₂'s on silicon 0.9 to 2.3 eV too high. Nine of the alloy channels weren't compared, SiGe among them. The channel's gap, which the barrier for electrons subtracts, is unchecked, as are the density, the permittivity and the bonds.", "properties": {}}, "caveats": ["The potential feels no long-range field, and it sets where the ions near the interface end up, and so the interface's dipole. Melting eight pairs again in r²SCAN moved their mean barriers by up to 0.7 eV, and the standard errors leave that out.", "A stack has a gap if r²SCAN gives it over 0.3 eV at its one k-point. The others are averaged in, and the mean is unsound if they are the majority.", "By our own rule, a cell is partly crystallised if its cations' strongest Bragg peak is over half a perfect crystal's. Glassy ones have 0.15 to 0.4 of it, and some lie between.", "The hybrid's gaps of these glasses can miss those of real films by about 2 eV either way. Silica's is 9.9 eV against a measured 8.9 (Afanas'ev and Stesmans, 2000)."], "this_stack": {"electron_barrier_ev": null, "hole_barrier_ev": null, "r2scan_gap_at_one_k_point_ev": 0.137}, "mean_of_all_stacks": {"electron_barrier_ev": null, "hole_barrier_ev": null, "percent_with_a_gap": 30.0}, "partly_crystallised": false, "strongest_bragg_peak_of_the_cations": 0.217, "mean_atom_of_the_channel_faces": {"bonds_to_insulator_anions": 2.188, "bonds_to_insulator_cations": 0.0, "bonds_along_the_face": 0.0, "share_with_under_four_bonds": 0.0}, "largest_force_left_ev_angstrom": 0.518, "quench_ps": 13.8, "structure_from_learned_potential": {"lattice_angstrom": [[10.99, 0.0, 0.0], [0.0, 10.99, 0.0], [0.0, 0.0, 31.079]], "sites_fractional": [["Si", 0.9751, 0.9627, 0.4443], ["Si", 0.2525, 0.3376, 0.4626], ["Si", 0.025, 0.5348, 0.44], ["Si", 0.2373, 0.7266, 0.4379], ["Si", 0.5, 0.0287, 0.4466], ["Si", 0.7273, 0.2091, 0.4493], ["Si", 0.4748, 0.474, 0.4458], ["Si", 0.7534, 0.7998, 0.4665], ["Ge", 0.1233, 0.3727, 0.4005], ["Si", 0.3948, 0.1251, 0.3915], ["Ge", 0.1306, 0.878, 0.3992], ["Si", 0.3765, 0.6143, 0.3972], ["Ge", 0.6347, 0.3726, 0.4058], ["Si", 0.8719, 0.1151, 0.4013], ["Ge", 0.6142, 0.8688, 0.407], ["Si", 0.8945, 0.6217, 0.3906], ["Si", 0.9956, 0.2444, 0.3565], ["Ge", 0.2525, 0.0058, 0.3537], ["Si", 0.0071, 0.7585, 0.3516], ["Ge", 0.2481, 0.496, 0.3526], ["Si", 0.5109, 0.261, 0.3534], ["Ge", 0.744, 0.9923, 0.3561], ["Si", 0.4991, 0.7465, 0.3562], ["Ge", 0.7495, 0.4993, 0.3554], ["Si", 0.1236, 0.1264, 0.3094], ["Si", 0.3764, 0.3736, 0.3094], ["Si", 0.1236, 0.6264, 0.3094], ["Si", 0.3764, 0.8736, 0.3094], ["Si", 0.6236, 0.1264, 0.3094], ["Si", 0.8764, 0.3736, 0.3094], ["Si", 0.6236, 0.6264, 0.3094], ["Si", 0.8764, 0.8736, 0.3094], ["Si", 0.9986, 0.0014, 0.2662], ["Si", 0.2514, 0.2486, 0.2662], ["Si", 0.9986, 0.5014, 0.2662], ["Si", 0.2514, 0.7486, 0.2662], ["Si", 0.4986, 0.0014, 0.2662], ["Si", 0.7514, 0.2486, 0.2662], ["Si", 0.4986, 0.5014, 0.2662], ["Si", 0.7514, 0.7486, 0.2662], ["Ge", 0.1236, 0.3736, 0.222], ["Si", 0.3764, 0.1264, 0.222], ["Ge", 0.1236, 0.8736, 0.222], ["Si", 0.3764, 0.6264, 0.222], ["Ge", 0.6236, 0.3736, 0.222], ["Si", 0.8764, 0.1264, 0.222], ["Ge", 0.6236, 0.8736, 0.222], ["Si", 0.8764, 0.6264, 0.222], ["Si", 0.9986, 0.2486, 0.1768], ["Ge", 0.2514, 0.0014, 0.1768], ["Si", 0.9986, 0.7486, 0.1768], ["Ge", 0.2514, 0.5014, 0.1768], ["Si", 0.4986, 0.2486, 0.1768], ["Ge", 0.7514, 0.0014, 0.1768], ["Si", 0.4986, 0.7486, 0.1768], ["Ge", 0.7514, 0.5014, 0.1768], ["Si", 0.1236, 0.1264, 0.1326], ["Si", 0.3764, 0.3736, 0.1326], ["Si", 0.1236, 0.6264, 0.1326], ["Si", 0.3764, 0.8736, 0.1326], ["Si", 0.6236, 0.1264, 0.1326], ["Si", 0.8764, 0.3736, 0.1326], ["Si", 0.6236, 0.6264, 0.1326], ["Si", 0.8764, 0.8736, 0.1326], ["Si", 0.9964, 0.0032, 0.0891], ["Si", 0.2493, 0.2502, 0.0857], ["Si", 0.0022, 0.4959, 0.0879], ["Si", 0.2542, 0.7457, 0.0913], ["Si", 0.4953, 0.0075, 0.0871], ["Si", 0.7507, 0.2487, 0.0912], ["Si", 0.5002, 0.4999, 0.0895], ["Si", 0.7523, 0.748, 0.0878], ["Ge", 0.1167, 0.365, 0.0392], ["Si", 0.3758, 0.135, 0.0381], ["Ge", 0.1232, 0.8688, 0.0503], ["Si", 0.3779, 0.6246, 0.0467], ["Ge", 0.6202, 0.3653, 0.0479], ["Si", 0.8749, 0.1334, 0.0465], ["Ge", 0.6224, 0.875, 0.0453], ["Si", 0.8756, 0.618, 0.0447], ["Si", 0.9883, 0.237, 0.9928], ["Ge", 0.2555, 0.9793, 0.0013], ["Si", 0.0256, 0.7219, 0.0063], ["Ge", 0.2424, 0.5119, 0.998], ["Si", 0.5248, 0.2431, 0.9937], ["Ge", 0.7313, 0.0263, 0.0011], ["Si", 0.478, 0.7686, 0.0031], ["Ge", 0.764, 0.4684, 0.0016], ["O", 0.8579, 0.7603, 0.7789], ["O", 0.7754, 0.0106, 0.7446], ["O", 0.5332, 0.1918, 0.7361], ["Sn", 0.3499, 0.4914, 0.5411], ["O", 0.1409, 0.3025, 0.6968], ["Sn", 0.0056, 0.6803, 0.6778], ["O", 0.2276, 0.4081, 0.8576], ["O", 0.5462, 0.9503, 0.6853], ["O", 0.961, 0.4832, 0.4828], ["O", 0.3038, 0.4918, 0.9464], ["Sn", 0.9255, 0.9897, 0.654], ["O", 0.9425, 0.6774, 0.5482], ["O", 0.3262, 0.6399, 0.8025], ["O", 0.3525, 0.1576, 0.795], ["O", 0.2067, 0.959, 0.9456], ["O", 0.4824, 0.5221, 0.4947], ["O", 0.1414, 0.158, 0.8572], ["Sn", 0.5749, 0.7114, 0.9024], ["O", 0.646, 0.6656, 0.6871], ["Sn", 0.4929, 0.7145, 0.5841], ["Sn", 0.8073, 0.3662, 0.828], ["O", 0.046, 0.1841, 0.5507], ["Sn", 0.3317, 0.3526, 0.9063], ["Sn", 0.774, 0.2651, 0.6455], ["O", 0.1423, 0.2086, 0.7721], ["O", 0.3943, 0.7778, 0.8871], ["O", 0.6236, 0.8919, 0.9059], ["O", 0.0713, 0.679, 0.8262], ["Al", 0.2865, 0.6692, 0.6636], ["Sn", 0.1924, 0.0537, 0.808], ["O", 0.0062, 0.0125, 0.4929], ["O", 0.7315, 0.8809, 0.51], ["O", 0.8115, 0.0052, 0.8416], ["O", 0.7964, 0.2376, 0.4933], ["O", 0.6727, 0.4509, 0.7413], ["Sn", 0.2454, 0.7376, 0.8483], ["O", 0.9621, 0.5156, 0.9213], ["O", 0.9909, 0.2444, 0.9375], ["O", 0.0032, 0.5653, 0.6278], ["O", 0.4778, 0.8707, 0.5569], ["O", 0.8308, 0.7494, 0.8908], ["Sn", 0.9706, 0.2587, 0.7216], ["O", 0.5653, 0.0293, 0.8072], ["O", 0.5838, 0.7712, 0.8387], ["O", 0.1352, 0.6338, 0.9916], ["O", 0.4107, 0.0038, 0.4853], ["O", 0.4885, 0.3351, 0.8714], ["Sn", 0.8029, 0.7976, 0.5602], ["Sn", 0.2334, 0.2212, 0.5557], ["O", 0.7372, 0.4576, 0.6514], ["O", 0.7882, 0.0877, 0.6378], ["Sn", 0.1188, 0.1181, 0.9217], ["O", 0.2306, 0.4555, 0.4926], ["O", 0.96, 0.3336, 0.862], ["Sn", 0.8779, 0.9333, 0.7886], ["O", 0.1005, 0.4727, 0.7767], ["O", 0.3786, 0.8699, 0.9919], ["O", 0.1194, 0.6441, 0.4522], ["Sn", 0.5395, 0.6504, 0.7914], ["O", 0.6619, 0.2768, 0.8035], ["O", 0.9508, 0.3162, 0.6552], ["Sn", 0.4846, 0.9227, 0.8556], ["Al", 0.0865, 0.8596, 0.93], ["O", 0.0177, 0.0956, 0.6977], ["Sn", 0.5148, 0.7765, 0.697], ["O", 0.1302, 0.7339, 0.8995], ["O", 0.084, 0.1168, 0.9897], ["O", 0.546, 0.6993, 0.9654], ["O", 0.5048, 0.3296, 0.9518], ["O", 0.9106, 0.9191, 0.5865], ["O", 0.4974, 0.5316, 0.5856], ["Sn", 0.5938, 0.008, 0.7431], ["O", 0.3784, 0.3207, 0.5569], ["O", 0.0559, 0.9545, 0.7875], ["O", 0.7498, 0.352, 0.891], ["Sn", 0.6649, 0.4652, 0.5919], ["Sn", 0.324, 0.8913, 0.5259], ["Al", 0.1552, 0.1429, 0.6635], ["Sn", 0.5061, 0.193, 0.831], ["O", 0.2259, 0.2155, 0.4893], ["O", 0.1582, 0.7409, 0.6395], ["O", 0.147, 0.8317, 0.5487], ["O", 0.693, 0.4999, 0.9538], ["O", 0.6776, 0.6974, 0.588], ["O", 0.4189, 0.7364, 0.6413], ["O", 0.6191, 0.1346, 0.9834], ["Sn", 0.9855, 0.2269, 0.4873], ["O", 0.7685, 0.6629, 0.4848], ["O", 0.3134, 0.7761, 0.4778], ["O", 0.5358, 0.826, 0.7586], ["O", 0.3918, 0.3462, 0.4441], ["O", 0.9032, 0.824, 0.6742], ["O", 0.8856, 0.8435, 0.4468], ["Sn", 0.9675, 0.6176, 0.775], ["O", 0.1775, 0.4863, 0.5803], ["O", 0.1925, 0.2513, 0.6195], ["O", 0.263, 0.2171, 0.9379], ["O", 0.8161, 0.0076, 0.9545], ["Al", 0.6548, 0.297, 0.7447], ["O", 0.7883, 0.4708, 0.5492], ["Sn", 0.0625, 0.9966, 0.5601], ["O", 0.7804, 0.2484, 0.711], ["Al", 0.8621, 0.5644, 0.5152], ["O", 0.2464, 0.0388, 0.555], ["O", 0.0073, 0.9722, 0.9014], ["O", 0.0887, 0.0272, 0.6257], ["Al", 0.7308, 0.541, 0.7007], ["O", 0.9815, 0.8015, 0.9663], ["O", 0.5672, 0.5456, 0.8837], ["Sn", 0.1134, 0.4109, 0.6398], ["Sn", 0.3169, 0.2375, 0.7357], ["O", 0.3571, 0.4055, 0.7509], ["O", 0.8899, 0.5725, 0.7152], ["O", 0.4495, 0.0856, 0.8786], ["Sn", 0.1181, 0.6646, 0.5792], ["O", 0.2855, 0.1083, 0.6945], ["O", 0.3164, 0.6669, 0.5598], ["O", 0.3524, 0.6848, 0.7153], ["O", 0.2272, 0.5225, 0.6749], ["Al", 0.9015, 0.3694, 0.9176], ["Sn", 0.1025, 0.3285, 0.8216], ["Sn", 0.9655, 0.6382, 0.8778], ["O", 0.6141, 0.117, 0.4587], ["O", 0.8709, 0.3549, 0.9813], ["Al", 0.6101, 0.416, 0.9133], ["O", 0.1047, 0.6761, 0.7327], ["Sn", 0.2518, 0.5538, 0.7484], ["Sn", 0.8118, 0.9278, 0.8982], ["O", 0.653, 0.2875, 0.6001], ["O", 0.2926, 0.9108, 0.8283], ["O", 0.9263, 0.3038, 0.7817], ["O", 0.867, 0.5411, 0.8249]]}, "structure_after_r2scan": {"lattice_angstrom": [[10.99, 0.0, 0.0], [0.0, 10.99, 0.0], [0.0, 0.0, 31.079]], "sites_fractional": [["Si", 0.9778, 0.9712, 0.4437], ["Si", 0.2551, 0.3275, 0.4624], ["Si", 0.0356, 0.5177, 0.4388], ["Si", 0.2357, 0.7224, 0.4388], ["Si", 0.5004, 0.0304, 0.4452], ["Si", 0.7269, 0.2119, 0.4468], ["Si", 0.4738, 0.4694, 0.4444], ["Si", 0.7511, 0.7934, 0.4588], ["Ge", 0.1331, 0.3616, 0.3993], ["Si", 0.3884, 0.1239, 0.3908], ["Ge", 0.128, 0.8738, 0.4004], ["Si", 0.3767, 0.6136, 0.3982], ["Ge", 0.6323, 0.371, 0.4045], ["Si", 0.8726, 0.1183, 0.4006], ["Ge", 0.6116, 0.8724, 0.404], ["Si", 0.8773, 0.6162, 0.4031], ["Si", 0.9961, 0.2439, 0.3556], ["Ge", 0.2481, 0.0021, 0.3537], ["Si", 0.996, 0.7527, 0.3555], ["Ge", 0.2497, 0.4961, 0.3526], ["Si", 0.5075, 0.2593, 0.3534], ["Ge", 0.746, 0.9949, 0.3551], ["Si", 0.4968, 0.7449, 0.3555], ["Ge", 0.7494, 0.5001, 0.356], ["Si", 0.1236, 0.1264, 0.3094], ["Si", 0.3764, 0.3736, 0.3094], ["Si", 0.1236, 0.6264, 0.3094], ["Si", 0.3764, 0.8736, 0.3094], ["Si", 0.6236, 0.1264, 0.3094], ["Si", 0.8764, 0.3736, 0.3094], ["Si", 0.6236, 0.6264, 0.3094], ["Si", 0.8764, 0.8736, 0.3094], ["Si", 0.9986, 0.0014, 0.2662], ["Si", 0.2514, 0.2486, 0.2662], ["Si", 0.9986, 0.5014, 0.2662], ["Si", 0.2514, 0.7486, 0.2662], ["Si", 0.4986, 0.0014, 0.2662], ["Si", 0.7514, 0.2486, 0.2662], ["Si", 0.4986, 0.5014, 0.2662], ["Si", 0.7514, 0.7486, 0.2662], ["Ge", 0.1236, 0.3736, 0.222], ["Si", 0.3764, 0.1264, 0.222], ["Ge", 0.1236, 0.8736, 0.222], ["Si", 0.3764, 0.6264, 0.222], ["Ge", 0.6236, 0.3736, 0.222], ["Si", 0.8764, 0.1264, 0.222], ["Ge", 0.6236, 0.8736, 0.222], ["Si", 0.8764, 0.6264, 0.222], ["Si", 0.9986, 0.2486, 0.1768], ["Ge", 0.2514, 0.0014, 0.1768], ["Si", 0.9986, 0.7486, 0.1768], ["Ge", 0.2514, 0.5014, 0.1768], ["Si", 0.4986, 0.2486, 0.1768], ["Ge", 0.7514, 0.0014, 0.1768], ["Si", 0.4986, 0.7486, 0.1768], ["Ge", 0.7514, 0.5014, 0.1768], ["Si", 0.1236, 0.1264, 0.1326], ["Si", 0.3764, 0.3736, 0.1326], ["Si", 0.1236, 0.6264, 0.1326], ["Si", 0.3764, 0.8736, 0.1326], ["Si", 0.6236, 0.1264, 0.1326], ["Si", 0.8764, 0.3736, 0.1326], ["Si", 0.6236, 0.6264, 0.1326], ["Si", 0.8764, 0.8736, 0.1326], ["Si", 0.9961, 0.0049, 0.0896], ["Si", 0.2478, 0.2505, 0.0854], ["Si", 0.0002, 0.4973, 0.088], ["Si", 0.2522, 0.7479, 0.0912], ["Si", 0.4972, 0.005, 0.0865], ["Si", 0.7483, 0.2536, 0.0916], ["Si", 0.4978, 0.5025, 0.0898], ["Si", 0.7498, 0.7507, 0.0881], ["Ge", 0.1141, 0.3684, 0.0389], ["Si", 0.3768, 0.1351, 0.0382], ["Ge", 0.1229, 0.8729, 0.0493], ["Si", 0.377, 0.6276, 0.0466], ["Ge", 0.62, 0.3733, 0.047], ["Si", 0.8735, 0.1374, 0.0481], ["Ge", 0.6224, 0.8726, 0.0424], ["Si", 0.8752, 0.6235, 0.045], ["Si", 0.9841, 0.2391, 0.9944], ["Ge", 0.2639, 0.9755, 0.001], ["Si", 0.0243, 0.726, 0.0066], ["Ge", 0.2389, 0.5187, 0.0002], ["Si", 0.5271, 0.2434, 0.9958], ["Ge", 0.7334, 0.0325, 0.0039], ["Si", 0.4772, 0.7637, 0.0008], ["Ge", 0.7628, 0.4797, 0.0011], ["O", 0.835, 0.7577, 0.7731], ["O", 0.7376, 0.0097, 0.7499], ["O", 0.5154, 0.1827, 0.7384], ["Sn", 0.3533, 0.4851, 0.5395], ["O", 0.1096, 0.3033, 0.6962], ["Sn", 0.9847, 0.6735, 0.6777], ["O", 0.2037, 0.4145, 0.8592], ["O", 0.5046, 0.9295, 0.6927], ["O", 0.9691, 0.4711, 0.4829], ["O", 0.295, 0.494, 0.9474], ["Sn", 0.9122, 0.9862, 0.6513], ["O", 0.9412, 0.6757, 0.5419], ["O", 0.3016, 0.6268, 0.8039], ["O", 0.3361, 0.1671, 0.8036], ["O", 0.2049, 0.9593, 0.9451], ["O", 0.4811, 0.5188, 0.4935], ["O", 0.1177, 0.1589, 0.8584], ["Sn", 0.6463, 0.6804, 0.9123], ["O", 0.622, 0.6484, 0.6924], ["Sn", 0.4815, 0.708, 0.5893], ["Sn", 0.7869, 0.3642, 0.8296], ["O", 0.0394, 0.1826, 0.5513], ["Sn", 0.3123, 0.361, 0.9065], ["Sn", 0.7613, 0.2589, 0.6445], ["O", 0.1292, 0.2126, 0.7727], ["O", 0.3837, 0.7903, 0.8723], ["O", 0.6439, 0.8708, 0.9197], ["O", 0.0444, 0.6911, 0.8247], ["Al", 0.2649, 0.6628, 0.6645], ["Sn", 0.1491, 0.0549, 0.8076], ["O", 0.01, 0.0143, 0.4932], ["O", 0.7149, 0.8121, 0.5088], ["O", 0.7774, 0.9801, 0.8491], ["O", 0.7934, 0.2464, 0.4912], ["O", 0.6628, 0.434, 0.7473], ["Sn", 0.2299, 0.7516, 0.842], ["O", 0.9581, 0.508, 0.9225], ["O", 0.9846, 0.2451, 0.9386], ["O", 0.9768, 0.5671, 0.6259], ["O", 0.4647, 0.8612, 0.5606], ["O", 0.8315, 0.7346, 0.8975], ["Sn", 0.9563, 0.2458, 0.7254], ["O", 0.5364, 0.0151, 0.8118], ["O", 0.6148, 0.7567, 0.849], ["O", 0.1315, 0.638, 0.9892], ["O", 0.4186, 0.9971, 0.4856], ["O", 0.4706, 0.3332, 0.8735], ["Sn", 0.7978, 0.7772, 0.5639], ["Sn", 0.2239, 0.2205, 0.5573], ["O", 0.7087, 0.4456, 0.6546], ["O", 0.7681, 0.0803, 0.6388], ["Sn", 0.1107, 0.1163, 0.9241], ["O", 0.2318, 0.4473, 0.4922], ["O", 0.9403, 0.3337, 0.863], ["Sn", 0.8375, 0.9247, 0.7927], ["O", 0.0775, 0.4712, 0.7793], ["O", 0.3803, 0.8667, 0.9874], ["O", 0.1202, 0.6345, 0.4516], ["Sn", 0.5278, 0.6322, 0.8098], ["O", 0.6483, 0.2587, 0.8076], ["O", 0.9322, 0.311, 0.6477], ["Sn", 0.5228, 0.907, 0.8681], ["Al", 0.0927, 0.8529, 0.9302], ["O", 0.0022, 0.09, 0.696], ["Sn", 0.4902, 0.754, 0.7066], ["O", 0.1295, 0.7292, 0.8973], ["O", 0.0823, 0.1204, 0.99], ["O", 0.5284, 0.6867, 0.9613], ["O", 0.5075, 0.3339, 0.9547], ["O", 0.894, 0.9203, 0.5818], ["O", 0.4984, 0.527, 0.584], ["Sn", 0.5596, 0.9892, 0.7489], ["O", 0.3708, 0.318, 0.56], ["O", 0.9948, 0.9998, 0.7839], ["O", 0.7352, 0.3435, 0.8932], ["Sn", 0.6705, 0.4757, 0.5919], ["Sn", 0.321, 0.8942, 0.5256], ["Al", 0.1419, 0.146, 0.6653], ["Sn", 0.492, 0.1791, 0.8388], ["O", 0.2315, 0.2078, 0.4908], ["O", 0.1406, 0.7353, 0.6389], ["O", 0.1433, 0.8276, 0.5504], ["O", 0.6988, 0.5194, 0.9494], ["O", 0.6694, 0.6985, 0.5981], ["O", 0.4052, 0.7191, 0.6456], ["O", 0.6218, 0.1369, 0.9834], ["Sn", 0.981, 0.2284, 0.4876], ["O", 0.7999, 0.6462, 0.4552], ["O", 0.3054, 0.7694, 0.481], ["O", 0.5215, 0.805, 0.7672], ["O", 0.395, 0.3396, 0.4448], ["O", 0.8852, 0.8174, 0.6672], ["O", 0.8768, 0.8636, 0.4485], ["Sn", 0.9433, 0.6147, 0.7757], ["O", 0.1493, 0.4755, 0.5795], ["O", 0.1826, 0.2495, 0.621], ["O", 0.2629, 0.2098, 0.9321], ["O", 0.8267, 0.0218, 0.9577], ["Al", 0.6456, 0.2782, 0.7485], ["O", 0.7496, 0.5238, 0.5392], ["Sn", 0.057, 0.9924, 0.5594], ["O", 0.7695, 0.2431, 0.7109], ["Al", 0.8666, 0.5647, 0.5076], ["O", 0.242, 0.0375, 0.5557], ["O", 0.0084, 0.962, 0.8999], ["O", 0.076, 0.0256, 0.6246], ["Al", 0.7107, 0.5263, 0.7053], ["O", 0.9794, 0.8014, 0.9647], ["O", 0.571, 0.5412, 0.8817], ["Sn", 0.0892, 0.4063, 0.6387], ["Sn", 0.3202, 0.2296, 0.7422], ["O", 0.3384, 0.4049, 0.7479], ["O", 0.87, 0.5633, 0.7156], ["O", 0.4855, 0.0719, 0.8897], ["Sn", 0.1118, 0.6578, 0.5786], ["O", 0.2687, 0.1145, 0.6985], ["O", 0.306, 0.6498, 0.5634], ["O", 0.3219, 0.6793, 0.7174], ["O", 0.1984, 0.5195, 0.6745], ["Al", 0.8877, 0.3644, 0.9196], ["Sn", 0.0836, 0.327, 0.8239], ["Sn", 0.9715, 0.6288, 0.8795], ["O", 0.6149, 0.1179, 0.4572], ["O", 0.8571, 0.3567, 0.9802], ["Al", 0.5959, 0.4085, 0.9133], ["O", 0.0799, 0.6719, 0.7331], ["Sn", 0.2281, 0.5476, 0.7504], ["Sn", 0.8225, 0.9211, 0.9067], ["O", 0.682, 0.297, 0.5895], ["O", 0.241, 0.9079, 0.8112], ["O", 0.9067, 0.2973, 0.7839], ["O", 0.8466, 0.5389, 0.826]]}, "definitions": "The barrier for holes is the channel's valence edge less the insulator's, and that for electrons is the insulator's conduction edge less the channel's. By our own rule, the glass's valence edge passes over one filled level for every 20 anions, which in oxides usually puts it 0.2 to 0.7 eV under the highest, and with nitrogen can put it further. Its conduction edge passes over up to as many empty levels that are spread over fewer than ten atoms.", "notes_on_the_results": {"why_null": "Most of this design's stacks have no gap, so charge can cross their interfaces and pin the line-up. The mean barriers are left null, as are those of each stack with no gap."}, "run_times": ["r²SCAN and HSE06 on the channel's crystal in our DFT code (8 atoms): 120 s on 16 vCPUs (Intel Xeon).", "melt, quench and vibrations of the glass with PET-MAD, 6 runs (116 atoms): 1,803 to 2,078 s each on 4 vCPUs (AMD EPYC).", "r²SCAN relaxation of the glass in our DFT code, 6 runs (116 atoms): 131 to 1,586 s each on 16 vCPUs (AMD EPYC, Intel Xeon).", "levels of the glass in our DFT code, once with HSE06 and twice with dielectric-dependent PBE0, 6 runs (116 atoms): 427 to 1,094 s each on 16 vCPUs (AMD EPYC, Intel Xeon).", "melt and quench of the insulator on the channel with PET-MAD, 10 runs (220 atoms): 966 to 1,546 s each on 16 vCPUs (AMD EPYC).", "r²SCAN relaxation of the stack in our DFT code, 10 runs (220 atoms): 226 to 563 s each on 16 vCPUs (AMD EPYC, Intel Xeon)."]}